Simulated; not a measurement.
{"formula": "Mn3B", "space_group": "Cmcm", "property": "magnetic moments under pressure", "method": {"name": "r²SCAN, from cells of slightly less and more volume with the shape and atoms relaxed, at 0 K", "program": "dft", "known_error": "In our tests of r²SCAN on three strongly magnetic metals, the net moment's fall with pressure was within 12% of the measured one in two of them, but three times too small in YFe₂, and in 29 crystals whose d ln m/d ln V was 1 or more, another meta-GGA found no magnetic order in half, and typically differed by a factor of two in the rest."}, "notes": ["r²SCAN can give V, Cr or Mn moments that are too large, or that the real metal lacks, and may then make it far too soft. In one test, on ten metals in which a third or more of the atoms were of those elements and had at least 1 μB, three bulk moduli were 24 to 43% below the measured ones, and the rest within 18%.", "The remaining notes are on the crystal's structure and ground state.", "r²SCAN can give a metal moments that are too large, or that the real one lacks, and can choose the wrong order."], "caution": "The crystal's structure or ground state is in some doubt; see the notes after the results.", "structure": {"cell": {"a": 2.998, "b": 8.318, "c": 6.904}, "sites": [["Mn", "4c", 0, 0.0691, 0.25], ["Mn", "8f", 0, 0.3597, 0.0588], ["B", "4c", 0, 0.7635, 0.25]], "relaxed_in": "r²SCAN", "starting_structure": "a calculated one from the Alexandria database"}, "values": {"log_moment_slope_with_log_volume": 1.36, "hydrostatic_bulk_modulus_GPa": 112}, "ground_state": {"method": "r²SCAN", "program": "dft", "energy_above_hull_meV_per_atom": 18, "magnetic_order": "antiferromagnetic"}, "notes_on_the_results": {"notes": ["With 2% less and more volume (steps of 0.02 in ln V), and the shape and atoms relaxed, in the same magnetic order, the pressure changes by +2.33 and −2.13 GPa, which is a bulk modulus of 112 GPa. Each 1% of volume changes a by 0.37%, b by 0.33% and c by 0.29%.", "The integral of the spin density's size, which is 2.35 μB per atom, changes by −2.77% when squeezed and by +2.65% when stretched, so d ln m/d ln V is 1.36.", "The remaining notes are on the crystal's structure and ground state.", "In its magnetic order, a distortion shifts atoms by up to 0.08 Å, which is averaged out in the structure that is given."]}, "run_times": {"this_property": ["r²SCAN relaxation in a fixed cell, 7 runs (16 atoms, 528 k-points, spin-polarised): from 23 s (2 steps) to 63 s (6 steps) on 16 vCPUs (AMD EPYC), summing to 5.0 min."]}}